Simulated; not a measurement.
{"series": "Capture at the (-1/-2) level of defects on a site of Ga in β-Ga₂O₃", "what_changes": "the atom that is put in", "about": "These values are gathered from the members' own records, and the series may have further members that aren't given here. A pair of members is compared in the methods that have both. The methods disagree on it if two put it in opposite orders, each by more than any stated margin, and it's otherwise too close to tell if one is within that margin. Signs are counted likewise. A percentage is null where the mean size is within the margin. Agreement between methods doesn't show that they're right.", "quantities": [{"quantity": "the level above the valence band, in eV", "methods_and_checks": ["DFT, in supercells of 120 to 224 sites, with the screened hybrid HSE06, r²SCAN with 1/ε∞ of exact exchange (DD-r²SCAN), the middle-range hybrid HISS and plain r²SCAN. Each has its own band edges and its own curves, along the line between the two charges' minima. A small v is a vacancy. HSE06's levels passed their lab check, missing 55 measured ones, mostly in Si, Ge and GaN, by 0.13 eV on average (10% of the gap), while HISS's and r²SCAN's failed it. HSE06's differences within a host missed by 0.14 eV, nearly their own mean size, its only three in oxides were about 0.4 eV too shallow, and no gate oxide or silicon nitride was checked."], "members": [{"member": "Na_Ga", "note": "It lies on site 2 of Ga's 2 kinds (6 O at a mean 2.00 Å in the crystal). Its own record has further notes.", "HSE06": 1.42, "DD-r²SCAN": 2.24, "HISS": 2.07, "r²SCAN": 0.71}, {"member": "K_Ga", "note": "It lies on site 2 of Ga's 2 kinds (6 O at a mean 2.00 Å in the crystal). -1 is never the stable charge. Its own record has further notes.", "HSE06": 1.6, "DD-r²SCAN": 2.39, "HISS": 2.21, "r²SCAN": 0.87}, {"member": "Ag_Ga", "note": "It lies on site 2 of Ga's 2 kinds (6 O at a mean 2.00 Å in the crystal).", "HSE06": 3.41, "DD-r²SCAN": 4.1, "HISS": 4.03, "r²SCAN": 2.69}, {"member": "Au_Ga", "note": "It lies on site 2 of Ga's 2 kinds (6 O at a mean 2.00 Å in the crystal). Its own record has further notes. In Au_Ga(-2), Au has left its site.", "HSE06": 3.61, "DD-r²SCAN": 4.37, "HISS": 4.4, "r²SCAN": 2.71}], "agreement": {"margin": 0.03, "all methods": {"on_each_member's_sign": {"agree": 4, "disagree": 0}, "on_each_pair's_order": {"agree": 5, "disagree": 0, "too_close_to_tell": 1}}, "DD-r²SCAN against HSE06": {"on_each_member's_sign": {"agree": 4, "disagree": 0}, "on_each_pair's_order": {"agree": 6, "disagree": 0}, "mean_difference": 0.765, "mean_absolute_difference_as_percent_of_the_mean_size": 30.5, "mean_absolute_difference_in_changes_between_members_as_percent_of_their_mean_size": 5.0}, "HISS against HSE06": {"on_each_member's_sign": {"agree": 4, "disagree": 0}, "on_each_pair's_order": {"agree": 6, "disagree": 0}, "mean_difference": 0.668, "mean_absolute_difference_as_percent_of_the_mean_size": 26.6, "mean_absolute_difference_in_changes_between_members_as_percent_of_their_mean_size": 6.8}, "r²SCAN against HSE06": {"on_each_member's_sign": {"agree": 4, "disagree": 0}, "on_each_pair's_order": {"agree": 5, "disagree": 0, "too_close_to_tell": 1}, "mean_difference": -0.765, "mean_absolute_difference_as_percent_of_the_mean_size": 30.5, "mean_absolute_difference_in_changes_between_members_as_percent_of_their_mean_size": 6.9}}}, {"quantity": "the mean of the two charges' relaxation energies, in eV", "methods_and_checks": ["DFT, in supercells of 120 to 224 sites, with the screened hybrid HSE06, r²SCAN with 1/ε∞ of exact exchange (DD-r²SCAN), the middle-range hybrid HISS and plain r²SCAN. Each has its own band edges and its own curves, along the line between the two charges' minima. A small v is a vacancy. These missed their lab check: 20 in HSE06, mostly in GaN, were too large by 0.17 eV on average (53% of their mean), as an offset and not a factor, though changes within a host were good to 28%."], "members": [{"member": "Na_Ga", "note": "It lies on site 2 of Ga's 2 kinds (6 O at a mean 2.00 Å in the crystal). Its own record has further notes.", "HSE06": 1.12, "DD-r²SCAN": 1.34, "HISS": 1.41, "r²SCAN": 0.49}, {"member": "K_Ga", "note": "It lies on site 2 of Ga's 2 kinds (6 O at a mean 2.00 Å in the crystal). -1 is never the stable charge. Its own record has further notes.", "HSE06": 1.15, "DD-r²SCAN": 1.31, "HISS": 1.36, "r²SCAN": 0.78}, {"member": "Ag_Ga", "note": "It lies on site 2 of Ga's 2 kinds (6 O at a mean 2.00 Å in the crystal).", "HSE06": 1.29, "DD-r²SCAN": 1.35, "HISS": 1.41, "r²SCAN": 1.12}, {"member": "Au_Ga", "note": "It lies on site 2 of Ga's 2 kinds (6 O at a mean 2.00 Å in the crystal). Its own record has further notes. In Au_Ga(-2), Au has left its site. r²SCAN's rests on an extended curve.", "HSE06": 1.77, "DD-r²SCAN": 1.88, "HISS": 1.94, "r²SCAN": 1.57}], "agreement": {"margin": 0.03, "all methods": {"on_each_member's_sign": {"agree": 4, "disagree": 0}, "on_each_pair's_order": {"agree": 4, "disagree": 1, "too_close_to_tell": 1}}, "DD-r²SCAN against HSE06": {"on_each_member's_sign": {"agree": 4, "disagree": 0}, "on_each_pair's_order": {"agree": 4, "disagree": 0, "too_close_to_tell": 2}, "mean_difference": 0.138, "mean_absolute_difference_as_percent_of_the_mean_size": 10.3, "mean_absolute_difference_in_changes_between_members_as_percent_of_their_mean_size": 25.4}, "HISS against HSE06": {"on_each_member's_sign": {"agree": 4, "disagree": 0}, "on_each_pair's_order": {"agree": 4, "disagree": 0, "too_close_to_tell": 2}, "mean_difference": 0.197, "mean_absolute_difference_as_percent_of_the_mean_size": 14.8, "mean_absolute_difference_in_changes_between_members_as_percent_of_their_mean_size": 26.3}, "r²SCAN against HSE06": {"on_each_member's_sign": {"agree": 4, "disagree": 0}, "on_each_pair's_order": {"agree": 5, "disagree": 0, "too_close_to_tell": 1}, "mean_difference": -0.342, "mean_absolute_difference_as_percent_of_the_mean_size": 25.7, "mean_absolute_difference_in_changes_between_members_as_percent_of_their_mean_size": 74.2}}}, {"quantity": "the classical barrier to capturing an electron, in eV, where the level is in the gap and the curves give one under 2.5", "methods_and_checks": ["DFT, in supercells of 120 to 224 sites, with the screened hybrid HSE06, r²SCAN with 1/ε∞ of exact exchange (DD-r²SCAN), the middle-range hybrid HISS and plain r²SCAN. Each has its own band edges and its own curves, along the line between the two charges' minima. A small v is a vacancy. These missed their lab check: half of 16 in HSE06 were 0.12 to 2.3 eV where the measured activation energy is under 0.09, so a high one doesn't show that the real capture is slow."], "members": [{"member": "Na_Ga", "note": "It lies on site 2 of Ga's 2 kinds (6 O at a mean 2.00 Å in the crystal). Its own record has further notes."}, {"member": "K_Ga", "note": "It lies on site 2 of Ga's 2 kinds (6 O at a mean 2.00 Å in the crystal). -1 is never the stable charge. Its own record has further notes."}, {"member": "Ag_Ga", "note": "It lies on site 2 of Ga's 2 kinds (6 O at a mean 2.00 Å in the crystal).", "HSE06": 0.05, "DD-r²SCAN": 0.0, "HISS": 0.0}, {"member": "Au_Ga", "note": "It lies on site 2 of Ga's 2 kinds (6 O at a mean 2.00 Å in the crystal). Its own record has further notes. In Au_Ga(-2), Au has left its site."}]}, {"quantity": "the classical barrier to capturing a hole, in eV, where the level is in the gap and the curves give one under 2.5", "methods_and_checks": ["DFT, in supercells of 120 to 224 sites, with the screened hybrid HSE06, r²SCAN with 1/ε∞ of exact exchange (DD-r²SCAN), the middle-range hybrid HISS and plain r²SCAN. Each has its own band edges and its own curves, along the line between the two charges' minima. A small v is a vacancy. These missed their lab check: half of 16 in HSE06 were 0.12 to 2.3 eV where the measured activation energy is under 0.09, so a high one doesn't show that the real capture is slow."], "members": [{"member": "Na_Ga", "note": "It lies on site 2 of Ga's 2 kinds (6 O at a mean 2.00 Å in the crystal). Its own record has further notes. HSE06's, DD-r²SCAN's, HISS's and r²SCAN's rest on an extended curve.", "HSE06": 0.05, "r²SCAN": 0.04}, {"member": "K_Ga", "note": "It lies on site 2 of Ga's 2 kinds (6 O at a mean 2.00 Å in the crystal). -1 is never the stable charge. Its own record has further notes. HSE06's, DD-r²SCAN's, HISS's and r²SCAN's rest on an extended curve.", "HSE06": 0.08, "r²SCAN": 0.08}, {"member": "Ag_Ga", "note": "It lies on site 2 of Ga's 2 kinds (6 O at a mean 2.00 Å in the crystal). HSE06's, DD-r²SCAN's and HISS's rest on an extended curve."}, {"member": "Au_Ga", "note": "It lies on site 2 of Ga's 2 kinds (6 O at a mean 2.00 Å in the crystal). Its own record has further notes. In Au_Ga(-2), Au has left its site."}]}]}